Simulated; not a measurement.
{"series": "Guests making the same hops into vacancies of amorphous Ni₆₀Nb₄₀, in which only the guest changes", "guest": "Si", "host": "amorphous Ni₆₀Nb₄₀", "what": "One Si atom on a site of Nb or Ni, hopping into a vacancy of that site's element beside it. A real glass needn't diffuse by vacancies, which can close up, above all when it's warm.", "method": "Plane-wave PAW DFT in our DFT code, in neutral cells at the host's own lattice, with a Gaussian smearing of 0.1 eV and no vibrational terms. r²SCAN relaxed the atoms to about 0.025 eV/Å, and ran climbing-image elastic bands to 0.06, at the one k-point (¼, ¼, ¼) and without the program's default test that a top has only one unstable direction. Its energies are single points with a search for lower electronic states, on a shifted 2×2×2 mesh, with a smooth cutoff centred on 510 eV, and are extrapolated to no smearing. PBEsol and RPBE have the same structures, scaled to the host's volume in that functional, with no relaxation or search of their own, so a very low barrier can come out negative. They start from r²SCAN's state, or for a foreign guest from V to Ni afresh, with a moment on it.", "search": "The learned potential PET-MAD-S 1.6 tried 96 random vacancies, each with up to three of its nearest like atoms. 64 stayed open at both ends of a hop with a barrier, and each took its easiest such hop. r²SCAN ran 12 of them for the host's own atom, and these are among those that it confirmed. So they aren't a fair sample of all its sites, and probably favour that atom over a guest. A guest starts from that atom's band. The potential also relaxed three bowed paths for it, and r²SCAN ran the lowest that went another way, if that was about as low. Other neighbours' hops, and the vacancy's way back round the guest, weren't tried.", "definitions": "The substitution energy is that of exchanging a host atom for the guest, with both elements as reservoirs. It and the binding count from any lower state to which the host relaxed once its atom was put back (host_settled_by_eV). A vacancy's formation energy is against its own element too. The binding is positive where the guest makes the vacancy cheaper to form. The barrier is the path's top over its start. The activation over the host's own atom is the guest's barrier, less that atom's on the same hop and less the binding. An element's reference is its crystal, relaxed in each functional: diamond-type Si; body-centred cubic Nb; face-centred cubic Ni (μB an atom: 0.7 in r²SCAN, 0.6 in PBEsol, 0.7 in RPBE). A rate is (kT/h) exp(−barrier/kT), with that prefactor assumed, for a guest that is already at the start. It ignores the hop back, and so is no rate of diffusion. Neighbours lie within 0.45 Å of the sum of the two covalent radii. Charges and volumes are Bader's, and are null where the program warned of unstable basins at or beside the guest, and for Be, whose charges proved erratic. Moments are Hirshfeld's, and in a host that is otherwise no magnet a small one on the cell alone may be an artefact. atoms_near lists those within 3.6 Å of the guest, by their x, y and z from it in Å. band is at the one k-point, and gives each image's distance of the guest from its start in Å, and its energy in eV. Of the other bands, an unfinished one was usually stopped as too high, so its top is no saddle, and one to no well ends under 0.05 eV below its top. band's_warnings are the program's own codes. estimated_change_at_a_relaxed_volume_eV comes from the pressures and the bulk modulus, and isn't included in any value.", "lab_check": "This missed its check. In 14 cases in glasses of metals alone, changes between guests in the main method's mean activation over the host's own atom were set against those in measured activation energies of diffusion (Hahn et al., 1987; Dörner and Mehrer, 1991; Sharma et al., 1994; Faupel et al., 2003). They were off by a mean of 0.28 eV, or 99% of their measured size, and 3 of the 6 over 0.3 eV had the right sign. No barrier, binding, substitution energy or vacancy's energy was checked by itself.", "known_errors": "Sites differ, and one guest's barriers in one host scatter by a median 60% of their mean. A missed path leaves a barrier too high. Twice as many bowed paths from another seed moved 48 barriers by a mean of 0.000 eV (0.0% of their mean size). Going from the one k-point to the mesh moved 1309 barriers of voids and vacancies by a mean of 0.05 eV (5% of their mean size), and a 3×3×3 mesh then moved 16 voids' barriers by a mean of 0.02 eV (1% of their mean size). VASP's r²SCAN, on the same structures, differed from 23 barriers by a mean of 0.005 eV (0.5% of their mean size). The test of a top's order left 13 voids' barriers unchanged, 12 of them in metallic glasses. Three more, in trial cells of nitrides, gave no comparison, as the repeat found a lower start. No larger cell was tried.", "the_host": {"cells": "3 periodic cells with no surface, chosen from four or five for a low energy and no strong Bragg peak, though so small a cell can be partly ordered or demixed. Learned potentials quenched them from the melt (NEP89, under 1 GPa, at about 1, 2 and 6 K/ps). The learned PET-MAD-S 1.6 annealed each briefly and kept whichever of 580 or more local disturbances, swaps of unlike atoms among them, lowered it, and r²SCAN relaxed it to about zero stress. Such a glass can still settle further, and a deposited film can be more porous, less pure or crystalline.", "atoms_in_a_cell": {"Nb": 40, "Ni": 60}, "in_r²SCAN_without_spin": {"density_g_cm3": 8.9, "one_cell's_rough_bulk_modulus_GPa": 210, "states_at_the_Fermi_level_per_eV_and_atom": 0.9, "mean_Bader_charges_e": {"Nb": 0.94, "Ni": -0.62}}}, "over_the_hops": {"on_Nb_sites": {"substitution_energy_eV": {"count": 2, "mean": {"r²SCAN": -0.48, "PBEsol": -0.58, "RPBE": -0.39}, "r²SCAN's_range": [-0.54, -0.41], "r²SCAN's_standard_error": 0.06, "methods'_agreement_beyond_0.05_eV": {"on_each_member's_sign": {"agree": 2, "disagree": 0}, "on_each_pair's_order": {"agree": 0, "disagree": 0, "too_close_to_tell": 1}}}, "binding_to_the_vacancy_eV": null, "barrier_eV": {"count": 1, "mean": {"r²SCAN": 0.19, "PBEsol": 0.23, "RPBE": 0.18}, "methods'_agreement_beyond_0.05_eV": {"on_each_member's_sign": {"agree": 1, "disagree": 0}}}, "activation_over_the_host's_own_atom_eV": null}, "on_Ni_sites": {"substitution_energy_eV": {"count": 2, "mean": {"r²SCAN": -0.98, "PBEsol": -1.01, "RPBE": -0.86}, "r²SCAN's_range": [-1.05, -0.9], "r²SCAN's_standard_error": 0.07, "methods'_agreement_beyond_0.05_eV": {"on_each_member's_sign": {"agree": 2, "disagree": 0}, "on_each_pair's_order": {"agree": 1, "disagree": 0}}}, "binding_to_the_vacancy_eV": {"count": 2, "mean": {"r²SCAN": 0.03, "PBEsol": 0.04, "RPBE": 0.02}, "r²SCAN's_range": [0.02, 0.05], "r²SCAN's_standard_error": 0.02, "methods'_agreement_beyond_0.05_eV": {"on_each_member's_sign": {"agree": 0, "disagree": 0, "too_close_to_tell": 2}, "on_each_pair's_order": {"agree": 0, "disagree": 0, "too_close_to_tell": 1}}}, "barrier_eV": {"count": 2, "mean": {"r²SCAN": 0.24, "PBEsol": 0.2, "RPBE": 0.18}, "r²SCAN's_range": [0.23, 0.26], "r²SCAN's_standard_error": 0.02, "methods'_agreement_beyond_0.05_eV": {"on_each_member's_sign": {"agree": 2, "disagree": 0}, "on_each_pair's_order": {"agree": 0, "disagree": 0, "too_close_to_tell": 1}}}, "activation_over_the_host's_own_atom_eV": {"count": 2, "mean": {"r²SCAN": -0.12, "PBEsol": -0.14, "RPBE": -0.08}, "r²SCAN's_range": [-0.19, -0.06], "r²SCAN's_standard_error": 0.06, "methods'_agreement_beyond_0.05_eV": {"on_each_member's_sign": {"agree": 1, "disagree": 0, "too_close_to_tell": 1}, "on_each_pair's_order": {"agree": 1, "disagree": 0}}}}}, "hops": [{"hop": 1, "cell": 1, "between_sites_of": "Nb", "no_barrier": "Beside this guest, a host atom (Nb) moved into the vacancy, so the guest doesn't make this hop.", "no_binding": "The vacancy didn't stay open beside this guest.", "substitution_energy_eV": {"r²SCAN": -0.41, "PBEsol": -0.57, "RPBE": -0.35}, "barrier_of_the_host's_own_atom_eV": {"r²SCAN": 0.83, "PBEsol": 0.89, "RPBE": 0.91}, "vacancy's_formation_energy_with_no_guest_eV": {"r²SCAN": 2.83, "PBEsol": 2.92, "RPBE": 2.54}, "in_r²SCAN": {"with_no_vacancy": {"distance_from_the_site_Å": 0.2, "neighbours": {"Nb": {"count": 7, "shortest_Å": 2.72, "mean_Å": 2.87}, "Ni": {"count": 3, "shortest_Å": 2.58, "mean_Å": 2.69}}, "charge_e": -0.62, "volume_Å³": 17.4, "moment_μB": 0.0}, "at_the_start": {"neighbours": {"Nb": {"count": 7, "shortest_Å": 2.7, "mean_Å": 2.88}, "Ni": {"count": 3, "shortest_Å": 2.62, "mean_Å": 2.65}}, "charge_e": -0.69, "volume_Å³": 17.9, "moment_μB": 0.0, "atoms_near": "Ni -1.84 1.59 -0.95; Ni -1.52 -0.61 -2.07; Nb 0.38 1.03 -2.46; Ni 0.68 -1.72 -1.98; Nb -2.64 -0.49 0.46; Nb 2.66 -0.18 -0.83; Nb -0.05 -1.96 2.04; Ni 1.68 -2.41 0.13; Nb -0.99 -2.76 -0.46; Nb -1.51 1.91 1.75; Ni 2.25 -0.67 1.87; Nb 1.71 1.85 1.84; Nb 0.01 3.20 -0.04; Ni 0.49 0.32 3.35"}}}, {"hop": 2, "cell": 1, "between_sites_of": "Nb", "no_binding": "The guest's places with and without the vacancy are 1.4 Å apart, so the difference between two sites might count as binding.", "barrier_eV": {"r²SCAN": 0.19, "PBEsol": 0.23, "RPBE": 0.18}, "end_over_start_eV": {"r²SCAN": -0.35, "PBEsol": -0.34, "RPBE": -0.34}, "substitution_energy_eV": {"r²SCAN": -0.54, "PBEsol": -0.6, "RPBE": -0.43}, "barrier_of_the_host's_own_atom_eV": {"r²SCAN": 0.77, "PBEsol": 0.83, "RPBE": 0.78}, "vacancy's_formation_energy_with_no_guest_eV": {"r²SCAN": 2.2, "PBEsol": 2.27, "RPBE": 2.02}, "log10_of_the_hop's_rate_per_s": {"100 °C": {"r²SCAN": 10.3, "PBEsol": 9.8, "RPBE": 10.4, "spread": 0.6}, "400 °C": {"r²SCAN": 11.7, "PBEsol": 11.5, "RPBE": 11.8, "spread": 0.3}}, "in_r²SCAN": {"with_no_vacancy": {"distance_from_the_site_Å": 0.5, "neighbours": {"Nb": {"count": 3, "shortest_Å": 2.68, "mean_Å": 2.84}, "Ni": {"count": 7, "shortest_Å": 2.28, "mean_Å": 2.44}}, "charge_e": 0.01, "volume_Å³": 14.0, "moment_μB": 0.0}, "at_the_start": {"neighbours": {"Nb": {"count": 3, "shortest_Å": 2.79, "mean_Å": 2.87}, "Ni": {"count": 7, "shortest_Å": 2.3, "mean_Å": 2.42}}, "charge_e": 0.12, "volume_Å³": 13.7, "moment_μB": 0.0, "atoms_near": "Ni 1.26 0.10 1.93; Ni -0.15 -1.60 -1.67; Ni 1.84 -1.47 -0.41; Ni -1.12 -0.23 2.16; Ni 1.23 0.56 -2.06; Ni 0.69 2.37 -0.29; Ni -1.65 -1.87 0.46; Nb -2.75 0.42 0.03; Nb 2.75 0.86 0.03; Nb -0.74 2.27 1.71; Ni -2.48 -1.14 -1.92; Ni -1.72 2.89 -0.55; Ni -0.80 0.17 -3.33"}, "at_the_top": {"neighbours": {"Nb": {"count": 2, "shortest_Å": 3.06, "mean_Å": 3.1}, "Ni": {"count": 5, "shortest_Å": 2.21, "mean_Å": 2.24}}, "charge_e": 0.53, "volume_Å³": 13.9, "moment_μB": 0.0, "atoms_near": "Ni 1.86 -0.64 -1.01; Ni -1.22 0.61 1.74; Ni -0.25 -0.71 -2.11; Ni 1.19 1.05 1.59; Ni -1.98 -1.15 0.19; Nb -2.77 1.23 -0.45; Ni 1.14 1.44 -2.52; Ni 0.54 -2.94 -0.92; Nb 2.54 1.80 -0.44; Ni 3.20 -0.38 0.98; Nb -0.73 3.12 1.18; Nb -0.71 -1.49 3.07; Ni -2.57 -0.32 -2.40; Ni -0.98 -3.23 1.04"}, "moving_most_across_the_top": "the guest", "at_the_end": {"neighbours": {"Nb": {"count": 3, "shortest_Å": 2.93, "mean_Å": 3.08}, "Ni": {"count": 7, "shortest_Å": 2.27, "mean_Å": 2.36}}, "charge_e": 0.29, "volume_Å³": 13.1, "moment_μB": 0.0}, "jump_Å": 2.07, "neighbours_left_behind": 5, "other_atoms_that_moved_over_1_Å": [], "band": [[0.0, 0.0], [0.1, 0.02], [0.4, 0.06], [1.0, 0.18], [1.3, 0.11], [1.8, -0.22], [2.1, -0.4]], "moved_with_spin": false, "rise_in_the_cell's_pressure_from_start_to_top_GPa": 0.43, "estimated_change_at_a_relaxed_volume_eV": {"barrier": 0.03}}}, {"hop": 3, "cell": 2, "between_sites_of": "Ni", "barrier_eV": {"r²SCAN": 0.23, "PBEsol": 0.19, "RPBE": 0.18}, "end_over_start_eV": {"r²SCAN": -0.7, "PBEsol": -0.75, "RPBE": -0.66}, "substitution_energy_eV": {"r²SCAN": -1.05, "PBEsol": -1.09, "RPBE": -0.92}, "binding_to_the_vacancy_eV": {"r²SCAN": 0.05, "PBEsol": 0.05, "RPBE": 0.02}, "activation_over_the_host's_own_atom_eV": {"r²SCAN": -0.19, "PBEsol": -0.22, "RPBE": -0.14}, "barrier_of_the_host's_own_atom_eV": {"r²SCAN": 0.36, "PBEsol": 0.36, "RPBE": 0.3}, "vacancy's_formation_energy_with_no_guest_eV": {"r²SCAN": 2.02, "PBEsol": 2.16, "RPBE": 1.91}, "log10_of_the_hop's_rate_per_s": {"100 °C": {"r²SCAN": 9.8, "PBEsol": 10.3, "RPBE": 10.5, "spread": 0.7}, "400 °C": {"r²SCAN": 11.5, "PBEsol": 11.7, "RPBE": 11.8, "spread": 0.3}}, "in_r²SCAN": {"with_no_vacancy": {"distance_from_the_site_Å": 0.2, "neighbours": {"Nb": {"count": 5, "shortest_Å": 2.61, "mean_Å": 2.74}, "Ni": {"count": 5, "shortest_Å": 2.24, "mean_Å": 2.36}}, "charge_e": -0.34, "volume_Å³": 13.8, "moment_μB": 0.0}, "at_the_start": {"neighbours": {"Nb": {"count": 5, "shortest_Å": 2.64, "mean_Å": 2.74}, "Ni": {"count": 4, "shortest_Å": 2.2, "mean_Å": 2.35}}, "charge_e": -0.37, "volume_Å³": 15.5, "moment_μB": 0.0, "atoms_near": "Ni 1.61 0.52 1.41; Ni -1.39 1.10 -1.54; Ni 2.21 0.30 -0.90; Ni 0.70 2.11 -1.06; Nb -1.47 -2.18 -0.16; Nb 0.38 -1.02 -2.40; Nb -2.44 0.70 0.87; Nb -0.45 -1.41 2.45; Nb 0.06 2.61 1.21; Ni -0.48 1.08 2.95"}, "at_the_top": {"neighbours": {"Nb": {"count": 4, "shortest_Å": 2.55, "mean_Å": 2.73}, "Ni": {"count": 3, "shortest_Å": 2.16, "mean_Å": 2.31}}, "charge_e": -0.19, "volume_Å³": 15.4, "moment_μB": 0.0, "atoms_near": "Ni 1.09 1.26 1.38; Ni 1.87 0.96 -0.96; Ni -1.46 1.44 -1.39; Nb -1.98 -1.60 -0.20; Nb -0.05 -0.43 -2.54; Nb -0.90 -0.82 2.45; Ni 0.38 2.80 -0.97; Ni 2.78 -0.66 1.05; Nb -2.66 1.28 0.79; Ni 0.26 -2.88 -1.48; Nb 2.60 -1.35 -1.70; Ni -0.95 1.72 2.90; Nb -0.36 3.33 1.22"}, "moving_most_across_the_top": "the guest", "at_the_end": {"neighbours": {"Nb": {"count": 5, "shortest_Å": 2.67, "mean_Å": 2.77}, "Ni": {"count": 6, "shortest_Å": 2.33, "mean_Å": 2.49}}, "charge_e": -0.42, "volume_Å³": 14.8, "moment_μB": 0.0}, "jump_Å": 2.12, "neighbours_left_behind": 4, "other_atoms_that_moved_over_1_Å": [], "band": [[0.0, 0.0], [0.3, 0.11], [0.8, 0.28], [1.1, 0.19], [1.7, -0.36], [2.0, -0.63], [2.1, -0.66]], "moved_with_spin": false, "rise_in_the_cell's_pressure_from_start_to_top_GPa": -0.08, "estimated_change_at_a_relaxed_volume_eV": {"barrier": 0.0}}}, {"hop": 4, "cell": 3, "between_sites_of": "Ni", "barrier_eV": {"r²SCAN": 0.26, "PBEsol": 0.2, "RPBE": 0.18}, "end_over_start_eV": {"r²SCAN": -1.09, "PBEsol": -1.12, "RPBE": -0.95}, "substitution_energy_eV": {"r²SCAN": -0.9, "PBEsol": -0.93, "RPBE": -0.79}, "binding_to_the_vacancy_eV": {"r²SCAN": 0.02, "PBEsol": 0.03, "RPBE": 0.03}, "activation_over_the_host's_own_atom_eV": {"r²SCAN": -0.06, "PBEsol": -0.07, "RPBE": -0.02}, "barrier_of_the_host's_own_atom_eV": {"r²SCAN": 0.3, "PBEsol": 0.25, "RPBE": 0.17}, "vacancy's_formation_energy_with_no_guest_eV": {"r²SCAN": 1.45, "PBEsol": 1.59, "RPBE": 1.39}, "log10_of_the_hop's_rate_per_s": {"100 °C": {"r²SCAN": 9.4, "PBEsol": 10.1, "RPBE": 10.5, "spread": 1.1}, "400 °C": {"r²SCAN": 11.2, "PBEsol": 11.6, "RPBE": 11.8, "spread": 0.6}}, "in_r²SCAN": {"with_no_vacancy": {"distance_from_the_site_Å": 0.1, "neighbours": {"Nb": {"count": 7, "shortest_Å": 2.57, "mean_Å": 2.77}, "Ni": {"count": 3, "shortest_Å": 2.22, "mean_Å": 2.32}}, "charge_e": -0.54, "volume_Å³": 14.9, "moment_μB": 0.0}, "at_the_start": {"neighbours": {"Nb": {"count": 7, "shortest_Å": 2.56, "mean_Å": 2.76}, "Ni": {"count": 3, "shortest_Å": 2.23, "mean_Å": 2.45}}, "charge_e": -0.65, "volume_Å³": 16.3, "moment_μB": 0.0, "atoms_near": "Ni -0.73 -0.64 2.01; Ni 2.04 -0.56 -1.21; Nb -0.07 -1.93 -1.68; Nb -0.24 1.84 -1.86; Nb -0.01 1.88 1.89; Nb 1.86 -0.68 1.79; Ni -2.22 0.32 -1.48; Nb 2.17 1.73 -0.25; Nb -2.46 -1.37 0.28; Nb -0.20 -3.02 1.01"}, "at_the_top": {"neighbours": {"Nb": {"count": 6, "shortest_Å": 2.53, "mean_Å": 2.78}, "Ni": {"count": 2, "shortest_Å": 2.19, "mean_Å": 2.23}}, "charge_e": -0.42, "volume_Å³": 16.2, "moment_μB": 0.0, "atoms_near": "Ni -0.08 -1.20 1.84; Ni -1.62 -0.18 -1.58; Nb 0.79 1.49 1.88; Nb 0.48 1.43 -2.08; Nb 0.60 -2.21 -1.49; Nb -1.94 -1.96 0.23; Nb 2.36 -1.10 1.45; Ni -1.66 2.35 -0.93; Nb 2.78 1.23 -0.45; Ni 2.83 -1.06 -1.39; Nb -2.10 0.34 2.59; Ni -3.44 0.10 0.23; Ni 1.24 3.31 0.05"}, "moving_most_across_the_top": "the guest", "at_the_end": {"neighbours": {"Nb": {"count": 3, "shortest_Å": 2.62, "mean_Å": 2.63}, "Ni": {"count": 6, "shortest_Å": 2.19, "mean_Å": 2.34}}, "charge_e": -0.04, "volume_Å³": 12.7, "moment_μB": 0.0}, "jump_Å": 2.7, "neighbours_left_behind": 6, "other_atoms_that_moved_over_1_Å": ["Ni 1.0"], "band": [[0.0, 0.0], [0.4, 0.15], [0.8, 0.31], [1.5, 0.0], [2.2, -0.6], [2.5, -0.94], [2.7, -1.03]], "moved_with_spin": false, "rise_in_the_cell's_pressure_from_start_to_top_GPa": -0.01, "estimated_change_at_a_relaxed_volume_eV": {"barrier": 0.0}}}], "run_times": ["r²SCAN relaxations and elastic bands in our DFT code, for a hop into a vacancy, 4 runs (99 atoms): 28 to 43 s each on one H200.", "searches for lower electronic states, and single points in r²SCAN, PBEsol and RPBE, in our DFT code, 7 runs (99 to 100 atoms): 40 to 126 s each on one H200.", "a search for paths on the learned potential PET-MAD-S 1.6, 4 runs (99 atoms): 504 to 962 s each on 4 vCPUs (AMD EPYC, Intel Xeon).", "r²SCAN relaxations and elastic bands in our DFT code, for a hop into a vacancy, 4 runs (99 atoms): 24 to 78 s each on one H100.", "searches for lower electronic states, and single points in r²SCAN, PBEsol and RPBE, in our DFT code, 8 runs (99 to 100 atoms): 40 to 124 s each on one H100.", "r²SCAN relaxations in our DFT code, of a guest on the host's site, 4 runs (100 atoms): 162 to 473 s each on 8 vCPUs (AMD EPYC, Intel Xeon).", "r²SCAN relaxation of an element's crystal in our DFT code, 3 runs (1 to 2 atoms): 6 to 9 s each on 8 vCPUs (AMD EPYC).", "PBEsol relaxation of an element's crystal in our DFT code, 3 runs (1 to 2 atoms): 5 to 7 s each on 8 vCPUs (AMD EPYC).", "RPBE relaxation of an element's crystal in our DFT code, 3 runs (1 to 2 atoms): 6 to 8 s each on 8 vCPUs (AMD EPYC)."]}